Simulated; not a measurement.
{"kind": "a ferroelectric domain wall in a random alloy", "material": "Al₀.₃₃₃Ga₀.₆₆₇N", "phase": "wurtzite (P6₃mc), whose non-polar parent has flat hexagonal layers. That phase is assumed, and needn't be the stable one, nor switch in practice", "condition": "on its own relaxed lattice", "wall": "180° wall on (10-10), the zigzag inversion boundary IDB*", "method": "Plane-wave PAW DFT at 0 K, with no applied field and no zero-point energy, in the DFT code, whose builds are named with the runs below. The main method is r²SCAN+rVV10, on whose forces the structures were relaxed. The periodic cell has 216 sites and two walls, and is 25 Å long. It holds one random arrangement (number 1), with the guests spread evenly over the planes, and its lattice is the single domain's, relaxed in the host's shape. The wall's energy is the mean of four walls, from two cells in which the domains have changed places, so that the alloy's local preference for either domain cancels. One wall was then put at four places, 2.7 Å apart, which climbing elastic bands join, with the wall held flat, so that all the rows of atoms in one plane reverse together. A wall that moves row by row meets lower barriers. The learned potential PET-MAD proposed starts and steps. It relaxed 6 shaken copies of each single domain, 11 of each place of the wall and several starting paths for each band, and DFT tried the lowest. A copy of a single domain in which a row had reversed wasn't counted, though in a rich alloy one can be lower. The values in r²SCAN, PBEsol, LDA and HSE06 are single points on the main method's structures, stretched as each one's lattice of the pure host is, which tend to agree better than separate relaxations would. In a rich alloy the pure host's stretch leaves the other methods under stress. The DFT code's energies are on a shifted 2×2×1 k-mesh, at a cutoff of 540 eV (510 in HSE06). Its search for lower electronic states was on for each of those points, which were closed shells, without spin.", "numerical_checks": "One arrangement in a small cell is only a sample. Along one series of AlScN the wall's energy strayed from a smooth trend by up to about 20%. Barriers hold only for the cell that is named, since in AlN eight lone defects' effects on one changed by 100% of their mean size, on average, in a cell of twice the area.", "series": ["The 180° wall on (10-10), the zigzag inversion boundary IDB*, in AlN alloyed with Ga, in arrangement 1, changing the share of its Al that is replaced", "The 180° wall on (10-10), the zigzag inversion boundary IDB*, in AlN with about 67% of its Al replaced, in arrangement 1, changing the guests"], "lab_check": "No measured barrier or binding energy was found, nor any directly measured wall energy, so those are unchecked. The main method met five of six marks on walls' structure and gap, which were set beforehand. At GaN's (10-10) wall one domain's Ga layers lie 7.5 pm along c from the other's N layers, against a measured 8 ± 1 (7% less), and the wall expands by 4.7 pm, against 0 ± 4, which is the miss (1.7% of the planes' spacing; Labat et al., doi:10.1021/acsnano.5b03857). That plane is lower than (11-20), as is seen. The gap there is unchanged within 0.4%, where luminescence suggests a fall of 0.55% (arXiv:1607.04036). That met its mark only barely, so small changes of a gap shouldn't be trusted. In GaN with 31% Sc, the steps between facing columns are 2% larger for the metals, and 15% smaller for N, than those imaged in a film that its authors modelled at that share (arXiv:2312.08645).", "wall_energy_mJ_per_m2": {"r²SCAN+rVV10": 325, "r²SCAN": 309, "PBEsol": 307, "LDA": 327, "HSE06": 304}, "mean_barrier_of_the_three_steps_in_both_directions_mJ_per_m2": {"r²SCAN+rVV10": 561, "r²SCAN": 559, "PBEsol": 522, "LDA": 550, "HSE06": 561}, "agreement": "The methods agree on the sign of the wall's energy, and span 7% of the largest value. The methods agree on the sign of the mean barrier to one step of the wall, and span 7% of the largest value.", "frame": "The wall lies in the xy plane, with the domain A above it and B below, and a step moves it upwards, so that B grows. From the non-polar parent, A's cations are shifted against its anions towards +x, and B's towards −x, and at a 90° wall both towards +z as well. A row is a line of atoms along x.", "steps": [{"band": 1, "cations_in_the_rows_that_reverse": {"Ga": 8, "Al": 4}, "barrier_upwards_and_downwards_eV": {"r²SCAN+rVV10": [3.482, 3.423], "r²SCAN": [3.478, 3.419], "PBEsol": [3.24, 3.188], "LDA": [3.351, 3.309], "HSE06": [3.479, 3.422]}}, {"band": 2, "cations_in_the_rows_that_reverse": {"Al": 4, "Ga": 8}, "barrier_upwards_and_downwards_eV": {"r²SCAN+rVV10": [3.244, 3.298], "r²SCAN": [3.237, 3.292], "PBEsol": [3.039, 3.09], "LDA": [3.164, 3.208], "HSE06": [3.245, 3.303]}}, {"band": 3, "cations_in_the_rows_that_reverse": {"Al": 4, "Ga": 8}, "barrier_upwards_and_downwards_eV": {"r²SCAN+rVV10": [3.439, 3.43], "r²SCAN": [3.432, 3.419], "PBEsol": [3.223, 3.215], "LDA": [3.346, 3.331], "HSE06": [3.435, 3.411]}}], "in_r²SCAN+rVV10": {"lattice_Å": {"a": 3.151, "c": 5.115}, "shift_between_the_domains_as_a_share_of_the_pure_host's": 1.062, "wall's_area_in_the_cell_Å2": 96.7, "pure_host's_wall_energy_mJ_per_m2": 257, "bonds_and_charges": {"about": "An ion's neighbours are the counter-ions within 1.27 times the mean of its three shortest bonds.", "in_a_single_domain": {"Ga": {"ions_by_number_of_neighbours": {"4": 72}, "shortest_mean_longest_bond_Å": [1.929, 1.943, 1.965], "least_and_most_Bader_charge": [1.66, 1.67]}, "N": {"least_and_most_Bader_charge": [-2.49, -1.67]}, "Al": {"ions_by_number_of_neighbours": {"4": 36}, "shortest_mean_longest_bond_Å": [1.88, 1.893, 1.91], "least_and_most_Bader_charge": [2.5, 2.5]}}, "within_2.9_Å_of_the_walls": {"Ga": {"ions_by_number_of_neighbours": {"4": 32}, "shortest_mean_longest_bond_Å": [1.909, 1.936, 2.005], "least_and_most_Bader_charge": [1.66, 1.69]}, "N": {"least_and_most_Bader_charge": [-2.3, -1.67]}, "Al": {"ions_by_number_of_neighbours": {"4": 16}, "shortest_mean_longest_bond_Å": [1.864, 1.888, 1.924], "least_and_most_Bader_charge": [2.5, 2.5]}}}}, "gap_on_the_k-mesh,_which_misses_Γ,_in_a_single_domain_and_with_the_walls_eV": {"r²SCAN+rVV10": [3.9, 3.9], "HSE06": [4.77, 4.77]}, "structure_in_r²SCAN+rVV10": {"about": "The atoms within 2.9 Å of the plane where the domains were joined, in Å.", "cell": [[10.229, 0.0, 0.0], [0.0, 9.452, 0.0], [-0.025, 1.576, 24.643]], "atoms": ["Ga -0.373 6.303 -1.829", "N 2.851 6.343 -1.823", "Ga -0.373 -0.013 -1.830", "N 2.801 -0.042 -1.815", "Ga -0.396 3.159 -1.842", "N 2.827 3.150 -1.892", "Al 4.744 6.295 -1.814", "N 7.922 6.256 -1.803", "Ga 4.743 -0.010 -1.813", "N 7.921 0.036 -1.809", "Ga 4.769 3.163 -1.830", "N 7.878 3.157 -1.838", "Al 2.194 7.868 -0.947", "N 0.278 7.873 -0.927", "Ga 2.207 1.579 -0.971", "N 0.232 1.582 -0.957", "Ga 2.223 4.729 -0.975", "N 0.250 4.721 -0.955", "Ga 7.324 7.875 -0.956", "N 5.347 7.837 -0.958", "Al 7.328 1.589 -0.944", "N 5.417 1.575 -0.961", "Al 7.298 4.712 -0.948", "N 5.375 4.764 -0.934", "Al 0.345 7.883 0.962", "N 2.262 7.872 0.937", "Ga 0.301 1.574 0.984", "N 2.281 1.583 0.962", "Ga 0.323 4.720 0.978", "N 2.295 4.721 0.958", "Ga 5.447 7.870 0.975", "N 7.424 7.915 0.987", "Ga 5.468 1.580 0.971", "N 7.473 1.577 0.950", "Al 5.472 4.725 0.950", "N 7.392 4.680 0.942", "Ga 2.888 9.448 1.841", "N -0.292 9.407 1.861", "Ga 2.915 3.152 1.852", "N -0.326 3.156 1.892", "Ga 2.917 6.302 1.836", "N -0.268 6.339 1.818", "Al 8.044 9.465 1.826", "N 4.824 9.456 1.848", "Al 8.017 3.147 1.834", "N 4.859 3.188 1.825", "Ga 8.024 6.288 1.823", "N 4.860 6.256 1.830"]}, "run_times": ["r²SCAN+rVV10 relaxation of the unit cell, with starts or steps proposed by the learned potential PET-MAD, and its Berry phases (4 atoms): 26 s on 8 vCPUs (AMD EPYC).", "r²SCAN+rVV10 relaxations and elastic bands of a clean wall in the DFT code, with starts or steps proposed by the learned potential PET-MAD (36 atoms): 259 s on 8 vCPUs (AMD EPYC).", "r²SCAN+rVV10 single points, with a search for lower electronic states, 2 runs (36 to 216 atoms): 39 to 746 s each on 8 vCPUs (AMD EPYC).", "r²SCAN+rVV10 relaxations of the alloy's two single domains, in the DFT code, with starts or steps proposed by the learned potential PET-MAD (216 atoms): 296 s on 8 vCPUs (AMD EPYC).", "r²SCAN+rVV10 relaxations of the alloy with the wall at one place, in the DFT code, with starts or steps proposed by the learned potential PET-MAD, 5 runs (216 atoms): 255 to 289 s each on 8 vCPUs (AMD EPYC).", "r²SCAN+rVV10 elastic bands of one step of the wall, in the DFT code, with starts or steps proposed by the learned potential PET-MAD, 3 runs (216 atoms): 1,324 to 2,714 s each on 8 vCPUs (AMD EPYC).", "r²SCAN relaxation of the unit cell, with starts or steps proposed by the learned potential PET-MAD, and its Berry phases (4 atoms): 22 s on 8 vCPUs (AMD EPYC).", "r²SCAN single points, with a search for lower electronic states (216 atoms): 705 s on 8 vCPUs (AMD EPYC).", "PBEsol relaxation of the unit cell, with starts or steps proposed by the learned potential PET-MAD, and its Berry phases (4 atoms): 20 s on 8 vCPUs (AMD EPYC).", "PBEsol single points, with a search for lower electronic states (216 atoms): 554 s on 8 vCPUs (AMD EPYC).", "LDA relaxation of the unit cell, with starts or steps proposed by the learned potential PET-MAD, and its Berry phases (4 atoms): 17 s on 8 vCPUs (AMD EPYC).", "LDA single points, with a search for lower electronic states (216 atoms): 534 s on 8 vCPUs (AMD EPYC).", "HSE06 relaxation of the unit cell, with starts or steps proposed by the learned potential PET-MAD (4 atoms): 19 s on 8 vCPUs (AMD EPYC).", "HSE06 single points, with a search for lower electronic states (216 atoms): 185 s on one H200."]}